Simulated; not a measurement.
{"formula": "LaNpO4(OH)2", "space_group": "P-1", "property": "electric field gradients and quadrupole couplings", "method": {"name": "r²SCAN", "program": "dft", "known_error": "In our tests on 74 crystals, 83 quadrupole couplings of various elements lay typically 10% from the measured ones, and within 25% four times in five, though small ones can be far off."}, "notes": ["The gradients are for atoms at rest. Vzz is the tensor's principal value of largest size. A coupling is the size of eQVzz/h, for the isotope's tabulated quadrupole moment Q (Stone, IAEA, INDC(NDS)-0833, 2021). A site's number counts its element's sites in the structure's order. The gradients are calculated with harder PAW data than usual, which can change the gradients at elements other than Np by about a tenth.", "Spin–orbit coupling is left out, which can move the gradients at and beside Np. In our tests it moved some heavy elements' by next to nothing, and Bi's in Bi₂Se₃ by over half.", "Our tests had no ²H. Where water or a CH₃, NH₃ or NH₄ group turns, a measured coupling is an average, and can be far smaller.", "The remaining notes are on the crystal's structure and ground state.", "Where empty 5f levels set the gap, that in r²SCAN can be far narrower than a hybrid functional's, and we haven't tested it against measurement.", "With spin–orbit coupling a gap in r²SCAN is usually too narrow, so it needn't be nearer the real one than the gap without."], "caution": "Some of these results are doubtful; see the notes after them.", "structure": {"cell": {"a": 5.153, "b": 5.29, "c": 6.168, "alpha": 64.35, "beta": 68.65, "gamma": 63.91}, "sites": [["La", "1a", 0, 0, 0], ["Np", "1h", 0.5, 0.5, 0.5], ["O", "2i", 0.0779, 0.739, 0.7343], ["O", "2i", 0.2811, 0.5484, 0.2866], ["O", "2i", 0.4304, 0.1372, 0.7164], ["H", "2i", 0.0978, 0.2531, 0.2964]], "relaxed_in": "r²SCAN", "starting_structure": "a calculated one from the Alexandria database"}, "values": {"sites": {"La": {"Vzz_1e21_V_per_m2": -12.7, "asymmetry": 0.86, "isotope": "139La", "quadrupole_coupling_size_MHz": 63.1, "highest_NQR_line_MHz": 12.4}, "Np": {"Vzz_1e21_V_per_m2": -65.3, "asymmetry": 0.37, "Vzz_axis": "at 87° to its shortest bond (to O)"}, "O1": {"Vzz_1e21_V_per_m2": 10.8, "asymmetry": 0.42, "isotope": "17O", "quadrupole_coupling_size_MHz": 6.68, "highest_NQR_line_MHz": 1.94}, "O2": {"Vzz_1e21_V_per_m2": 3.96, "asymmetry": 0.72, "isotope": "17O", "quadrupole_coupling_size_MHz": 2.45, "highest_NQR_line_MHz": 0.678}, "O3": {"Vzz_1e21_V_per_m2": 3.8, "asymmetry": 0.48, "isotope": "17O", "quadrupole_coupling_size_MHz": 2.35, "highest_NQR_line_MHz": 0.677}, "H": {"Vzz_1e21_V_per_m2": 3.97, "asymmetry": 0.04, "isotope": "2H", "quadrupole_coupling_size_MHz": 0.274, "highest_NQR_line_MHz": 0.209}}}, "ground_state": {"method": "r²SCAN", "program": "dft", "energy_above_hull_meV_per_atom": 50, "magnetic_order": "none"}, "notes_on_the_results": {"notes": ["Where the asymmetry is near 1, Vzz's sign and axis say little."]}, "run_times": {"this_property": ["r²SCAN single point with electric field gradients (10 atoms, 294 k-points, 800 eV cutoff): 11 s on 16 vCPUs (AMD EPYC)."]}}